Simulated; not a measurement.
{"formula": "C24H26Co", "space_group": "P-1", "property": "band gap", "method": {"name": "HSE06, without phonons or spin–orbit coupling", "program": "dft", "known_error": "In our tests on 44 magnetic insulators of 3d metals, HSE06 missed the measured gap, mostly an edge of absorption, by 0.7 eV on average, and was usually too wide."}, "notes": ["The least direct gap is taken within one spin.", "HSE06's band edges were sought on its k-mesh, at points where the ground state's bands lie at or near their edges, and where its own levels pointed to a narrower gap. So a place that symmetry doesn't fix is usually taken from those bands, and is only rough.", "HSE06 can open a false gap in a magnetic chalcogenide, pnictide or intermetallic compound of V, Cr, Fe, Co or Ni that is really a metal, or make a real gap far too wide: in one of our tests three times the measured one.", "Excitations within a partly filled d shell can absorb light far below this gap.", "Coordinates of k are in the reciprocal axes of the conventional cell.", "The remaining notes are on the crystal's structure and ground state.", "r²SCAN+rVV10 can choose the wrong magnetic order, or give one to a crystal that really has none."], "caution": "The crystal's structure or ground state is in some doubt; see the notes after the results.", "structure": {"cell": {"a": 7.341, "b": 7.69, "c": 8.722, "alpha": 82.96, "beta": 69.84, "gamma": 85.72}, "sites": [["Co", "1a", 0, 0, 0], ["C", "2i", 0.0346, 0.7436, 0.3194], ["C", "2i", 0.0426, 0.281, 0.932], ["C", "2i", 0.0431, 0.7729, 0.8941], ["C", "2i", 0.0813, 0.7746, 0.1477], ["C", "2i", 0.1345, 0.3442, 0.5939], ["C", "2i", 0.1645, 0.8038, 0.4005], ["C", "2i", 0.2176, 0.364, 0.8398], ["C", "2i", 0.2249, 0.8492, 0.865], ["C", "2i", 0.2399, 0.8647, 0.0216], ["C", "2i", 0.2577, 0.3956, 0.6719], ["C", "2i", 0.3501, 0.4134, 0.923], ["C", "2i", 0.3685, 0.9104, 0.7025], ["H", "2i", 0.0138, 0.2538, 0.1992], ["H", "2i", 0.118, 0.7561, 0.5305], ["H", "2i", 0.1658, 0.9474, 0.3895], ["H", "2i", 0.172, 0.3754, 0.462], ["H", "2i", 0.2758, 0.5001, 0.0178], ["H", "2i", 0.3152, 0.7575, 0.3443], ["H", "2i", 0.2968, 0.975, 0.619], ["H", "2i", 0.3582, 0.9231, 0.0415], ["H", "2i", 0.3882, 0.4642, 0.5986], ["H", "2i", 0.4022, 0.2975, 0.9844], ["H", "2i", 0.4649, 0.0041, 0.7161], ["H", "2i", 0.4767, 0.48, 0.8359], ["H", "2i", 0.4582, 0.8005, 0.6437]], "relaxed_in": "r²SCAN+rVV10", "starting_structure": "a measured one from the Crystallography Open Database"}, "values": {"band_gap_eV": 2.61, "gap_type": "indirect", "valence_top_at": "near k = (0.03, 0.12, −0.47)", "conduction_bottom_at": "zone-boundary point k = (0.5, 0.5, 0.5)", "least_direct_gap_eV": 2.66, "least_direct_gap_at": "near k = (−0.1, 0.29, 0.4)", "sizes_of_the_largest_moments_within_atomic_spheres_μB": {"Co": 0.91}}, "ground_state": {"method": "r²SCAN+rVV10", "program": "dft", "energy_above_hull_meV_per_atom": 123, "band_gap_eV": 1.36, "magnetic_order": "ferromagnetic", "kind_of_order_is_decided_in_this_method": false}, "notes_on_the_results": {"notes": ["Both edges belong to the majority spin.", "The remaining notes are on the crystal's structure and ground state.", "Its volume ends 5% smaller than in the measured structure from which it began. The calculation leaves out thermal and zero-point expansion.", "The magnetic order is undecided, since the lowest states are too close to rank with confidence. The spins lie 7.3 Å or more apart and hardly couple, so they would be paramagnetic at all but the lowest temperatures.", "The gap depends on the order: in r²SCAN+rVV10 and on the same k-points, another state, with opposed spins and no net moment, has a gap that is 0.08 eV wider."]}, "run_times": {"this_property": ["HSE06 single point with band energies (51 atoms, 18 k-points, bands at 8 k-points, spin-polarised): 90 s on 16 vCPUs (AMD EPYC)."]}}